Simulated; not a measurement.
{"formula": "ZrCuZn2", "space_group": "F-43m", "property": "orbital make-up of the electronic states", "method": {"name": "r²SCAN, with Löwdin's projections of the states", "program": "our DFT code", "known_error": "In our tests on 61 crystals, our DFT code and VASP agreed within 0.05 eV on a centre and 1 point on a share nine times in ten, but another choice of orbitals often changes a share by 10 to 60% of itself, and typically moves a centre by 0.1 eV, or by 0.3 for an early metal's d and 0.7 for a metal's p."}, "notes": ["Our DFT code projects the states on free atoms' orbitals, made orthogonal by Löwdin's method, and our own script averages over energy, so counts and shares are approximate.", "A shell's centre is the mean energy of the middle 80% of its filled states, over all its element's atoms, and its marks are the means around their 10% and 90% points. Its count includes its share of the bonds, so a formally empty shell has one too.", "In our tests against measurement (in arXiv:1505.05245 and arXiv:2007.11150), r²SCAN put the d states of Zn and Cd 1.6 to 3.2 eV too high.", "Energies are from the Fermi level, and states are counted down to −12 eV, or −17 for Zr 4d and Zn 3d. A shell may have gaps between its marks, so its centre is a mean and needn't be a level. Weight in a distant band can pull a mark far out, and the centre too.", "Densities of states are of both spins, and are converged to about 5%, except beside narrow peaks and in dips. Those at the Fermi level are averaged over about 0.1 eV, so beside a steep edge they take in its tail.", "The rest of the states lies in shells that aren't named, such as most elements' outer s, or in no orbital, as between the atoms. Most metals' empty p shells aren't projected on, so their neighbours' counts and shares take in part of that weight."], "values": {"filled_shells": {"Zr 4d": {"electrons_per_atom": 3.9, "centre_eV": -2.61, "lower_mark_eV": -6.2, "upper_mark_eV": -0.7}, "Cu 3d": {"electrons_per_atom": 9.7, "centre_eV": -3.68, "lower_mark_eV": -4.4, "upper_mark_eV": -2.9}, "Zn 3d": {"electrons_per_atom": 9.9, "centre_eV": -7.82, "lower_mark_eV": -8.2, "upper_mark_eV": -7.3}}, "states_at_the_fermi_level_per_eV_per_atom": 0.32, "mean_states_per_eV_per_atom_in_ranges_from_the_fermi_level": {"−1.5 to 0 eV": 0.36, "−0.3 to 0 eV": 0.3, "0 to 0.3 eV": 0.4, "0 to 1.5 eV": 0.5}, "shares_at_the_fermi_level_percent": {"Zr 4d": 61, "Cu 3d": 8, "Zn 3d": 2, "the rest": 30}, "states_at_the_fermi_level_per_eV_per_atom_of_its_element": {"Zr 4d": 0.78, "Cu 3d": 0.096, "Zn 3d": 0.01}}, "structure": {"cell": {"a": 6.242}, "sites": [["Zr", "4a", 0, 0, 0], ["Cu", "4c", 0.25, 0.25, 0.25], ["Zn", "4b", 0.5, 0.5, 0.5], ["Zn", "4d", 0.75, 0.75, 0.75]], "relaxed_in": "r²SCAN", "starting_structure": "a calculated one from the Open Quantum Materials Database"}, "ground_state": {"method": "r²SCAN", "program": "our DFT code", "energy_above_hull_meV_per_atom": 54, "magnetic_order": "none"}, "notes_on_the_results": {"notes": ["Within 1.5 eV of the Fermi level the density of states, per eV and atom and averaged over about 0.1 eV, is highest (1.58) at the upper end of that range. Within 1.5 eV of the Fermi level it is lowest (0.19) at −0.60 eV.", "The remaining notes are on the crystal's structure and ground state.", "Another structure of this formula, one from Alexandria in space group Cmcm, lies 31 meV per atom below the crystal."]}, "run_times": {"this_property": ["Our DFT code, r²SCAN single point with density of states (4 atoms, 10×10×10 k-mesh, 18×18×18 k-mesh for the density of states): 36 s on 4 vCPUs (Intel Xeon)."]}}